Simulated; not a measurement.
{"formula": "ZrNBr", "space_group": "R-3m", "property": "point defect", "of": {"defect": "N on Br's site"}, "method": {"name": "DD-RSH-CAM supercell at one k-point, with the atoms held where r²SCAN+rVV10 left them after a search in PBEsol, and corrected for its size", "program": "VASP 6.6.1, with our DFT code for the band gap and the permittivities, and pydefect 0.10.1 for the correction"}, "notes": ["Charges from +2 to −2 were calculated, in a supercell of 48 atoms whose images lie 9.6 Å apart. There, at one mean-value k-point, away from Γ, VASP relaxed 16 defect structures with PBEsol, and then, with r²SCAN+rVV10, the best at each charge that the defect held. A relaxation stops, often at its first step in the second functional, once it is predicted to gain under 4 meV more in the first or 8 meV in the second, and that gain is counted. One that runs out of steps may have up to 50 meV left. The size correction (after Kumagai and Oba) uses a static permittivity of 5.9 to 14.4 by axis.", "Only the nearest neighbours are listed, so longer bonds may be left out.", "The remaining notes are on the crystal's structure and ground state.", "The gap in r²SCAN+rVV10 is typically 20 to 30% too narrow, by our tests."], "caution": "Some of these results are doubtful; see the notes after them.", "values": {"host_band_gap_eV": 2.9, "stable_charges": null, "transition_levels": [{"charges": "+2/+1", "above_valence_band_eV": 0.82, "below_conduction_band_eV": 2.08}, {"charges": "+1/-2", "above_valence_band_eV": null, "below_conduction_band_eV": null}]}, "structure": {"cell": {"a": 3.641, "c": 29.342}, "sites": [["Zr", "6c", 0, 0, 0.1224], ["N", "6c", 0, 0, 0.1961], ["Br", "6c", 0, 0, 0.3884]], "relaxed_in": "r²SCAN+rVV10", "starting_structure": "a calculated one from the Materials Project"}, "ground_state": {"method": "r²SCAN+rVV10", "program": "our DFT code", "energy_above_hull_meV_per_atom": 0, "magnetic_order": "none"}, "notes_on_the_results": {"notes": ["VASP then ran DD-RSH-CAM on five of the defect's structures and on the perfect cell, with the atoms held. Those are the states that were stable in r²SCAN or might become so, and the hybrid hasn't tested any other charge. The valence-band top is the perfect cell's highest level, moved by r²SCAN's step from its k-point to the true top, and the gap of 2.9 eV is DD-RSH-CAM's by our DFT code. DD-RSH-CAM's share of exact exchange falls from 100% at short range to 18% at long range, which is the inverse of the crystal's electronic permittivity, and is half way between at 0.4 Å. Where a band edge is made of d levels whose shell isn't full, DD-RSH-CAM's gap can be far too wide: by 1 to 3 eV in the monoxides from MnO to NiO (Liu et al., 2020, J. Phys.: Condens. Matter 32, 015502). In our tests it is 0.7 eV too wide in TiO₂, whose shell is empty, and in LiCoO₂, whose cobalt has no moment, it is 6.5 eV where HSE06 gives 4.2.", "The study in r²SCAN has these doubts. The closed shell at a charge of 0 came out unstable beside a stable open one, from whose structure it wasn't started. So a lower form or spin of it may have been missed, and its energy and levels aren't settled. That charge may be the lowest in mid-gap, so the energy there isn't settled. The hybrid ran only on its structures, so a level beside a charge of 0 isn't settled here either.", "As the Fermi level rises through the gap, the defect's charge seems to go from +2 to +1, then −2. (+2/+1) lies 0.82 eV above the valence-band top and 2.08 eV below the conduction-band bottom. (+1/−2) isn't settled, and came out 1.57 eV above the valence-band top and 1.33 eV below the conduction-band bottom. It takes more than one electron at once (negative U), and there the charge 0 lies 0.06 eV higher and −1 lies 0.68 eV higher.", "Counting from the valence-band top, the study from r²SCAN+rVV10's energies, in HSE06's gap of 2.4 eV, has (+2/+1) at 0.54 eV; (+1/−2) at 1.07 eV. That puts (+2/+1) 1.82 eV and (+1/−2) 1.29 eV below HSE06's conduction-band bottom. Not all of that study's levels are settled.", "At a charge of −2, it has 3 Zr at 2.08 Å and 3 N at 2.68 Å, where Br had 3 Zr at 2.89 Å and 3 N at 3.20 Å, and lies 1.0 Å off the site. At a charge of +1, with one unpaired electron and 60% of the atoms' spin on one N, it has 3 N at 1.43 to 3.03 Å and 2 Zr at 2.12 Å, where Br had 3 Zr at 2.89 Å and 3 N at 3.20 Å (of which 1 Zr is now 3.25 Å away), and lies 1.6 Å off the site. At a charge of +2, it has 3 N at 1.26 to 2.91 Å and 3 Zr at 2.20 to 3.06 Å, where Br had 3 Zr at 2.89 Å and 3 N at 3.20 Å, and lies 1.4 Å off the site.", "At a charge of +1, DD-RSH-CAM leaves a force of 1.5 eV/Å, net of any in the perfect cell, on an atom, so that state might gain up to some tenths of an eV by relaxing."], "on_the_method": {"known_error": "This sort of defect wasn't checked systematically, but donors' levels deeper than 0.1 eV were 0.4 eV from measured ones on average, and anion vacancies' 0.2 eV."}}, "run_times": {"this_property": ["Our DFT code, r²SCAN DFPT permittivity and Born charges with their ground state (6 atoms, 169 k-points, further k-points of its own for the field's response): 21 s on 4 vCPUs (AMD EPYC).", "Our DFT code, RPA@r²SCAN dielectric matrix at one q-point with its ground state (6 atoms, 16 k-points, 1,008 empty bands, 150 eV screening cutoff): 12 s on 16 vCPUs (AMD EPYC).", "Our DFT code, DD-RSH-CAM single point (6 atoms, 100 k-points): 24 s on 16 vCPUs (AMD EPYC).", "Our DFT code, DD-RSH-CAM's screened stand-in single point with band energies (6 atoms, 100 k-points, bands at 1 k-point): 21 s on 16 vCPUs (AMD EPYC).", "Our DFT code, r²SCAN single point, 2 runs (6 atoms): 6 s (100 k-points) and 9 s (432 k-points) on 4 vCPUs (AMD EPYC).", "Our DFT code, r²SCAN single point with band energies, 2 runs (6 atoms, 100 k-points): 7 s (bands at 33 k-points) and 8 s (bands at 81 k-points) on 4 vCPUs (AMD EPYC).", "Our DFT code, HSE06 single point with band energies (6 atoms, 100 k-points, bands at 1 k-point): 21 s on 16 vCPUs (AMD EPYC).", "Our DFT code, r²SCAN single point with band energies (6 atoms, 169 k-points, bands at 4 k-points): 6 s on 4 vCPUs (AMD EPYC).", "Our DFT code, r²SCAN DFPT Γ-point phonons, permittivity and Born charges with their ground state (6 atoms, 169 k-points, further k-points of its own for the field's response): 14 s on 16 vCPUs (AMD EPYC).", "pydefect, finite-size charge corrections, 23 runs: 2 to 4 s each on 4 vCPUs (AMD EPYC), summing to 53 s.", "Its runs, timed or not, include those on the perfect crystal, and the semilocal search for the defect's structures."]}}